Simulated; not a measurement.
{"formula": "La4B2CI5", "space_group": "C2/m", "property": "Bader charges", "method": {"name": "r²SCAN+rVV10, with Bader's analysis of the density", "program": "our DFT code", "known_error": "In our tests on over 100 crystals, our DFT code's and VASP's mean charges of an element differed by 0.01 e in the median, and by about 0.3 e at most, in perchlorates, where our DFT code's match a calculation with all the electrons."}, "notes": ["Sites are numbered by element in the order of the structure's list, and are given only where an element's atoms differ by 0.05 e or more.", "A Bader charge is not an oxidation state: in a salt it's usually smaller, and in an alloy it also counts how the atoms share the space.", "Our own script averages the atoms' charges, and gives any maximum of the density on a bond between two like atoms of a non-metal or metalloid to those atoms.", "Electrons between the atoms, as in an electride, count as an atom's unless the density has a maximum there.", "The values leave out spin–orbit coupling."], "values": {"mean_charges_e": {"La": 1.61, "B": -0.75, "C": -1.37, "I": -0.72}, "charges_of_unlike_sites_e": {"La1": 1.58, "La2": 1.63, "La3": 1.61, "La4": 1.63, "B1": -0.79, "B2": -0.71, "I1": -0.73, "I2": -0.7, "I3": -0.73, "I4": -0.68, "I5": -0.75}, "mean_basin_volumes_Å3": {"La": 23.7, "B": 12.9, "C": 16.7, "I": 49.0}}, "structure": {"cell": {"a": 23.518, "b": 4.277, "c": 18.871, "beta": 125.72}, "sites": [["La", "4i", 0.0049, 0, 0.5924], ["La", "4i", 0.0116, 0, 0.8734], ["La", "4i", 0.3426, 0, 0.3955], ["La", "4i", 0.3693, 0, 0.8972], ["B", "4g", 0, 0.1851, 0], ["B", "4i", 0.4964, 0, 0.0493], ["C", "4i", 0.4636, 0, 0.4758], ["I", "4i", 0.1615, 0, 0.2582], ["I", "4i", 0.1617, 0, 0.4794], ["I", "4i", 0.1792, 0, 0.7504], ["I", "4i", 0.1811, 0, 0.0172], ["I", "4i", 0.4836, 0, 0.2635]], "relaxed_in": "r²SCAN+rVV10", "starting_structure": "a calculated one from the Materials Project"}, "ground_state": {"method": "r²SCAN+rVV10", "program": "our DFT code", "energy_above_hull_meV_per_atom": 3, "magnetic_order": "none"}, "run_times": {"this_property": ["Our DFT code, r²SCAN+rVV10 single point with Bader charges (24 atoms, 144 k-points): 73 s on 16 vCPUs (AMD EPYC)."]}}